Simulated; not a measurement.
{"material": "amorphous Sb₃₆Se₃₃Te₃₁", "nominal_atomic_percent": {"Sb": 36.0, "Se": 33.0, "Te": 31.0}, "how_its_cells_were_made": "A learned potential (a NEP) cooled 6 melts of about 100 atoms (starting temperature 1200 K) at 0.7 to 2.1 K/ps, under 0.3 GPa, and another, PET-MAD, annealed them. VASP, in r²SCAN+rVV10 without spin, then relaxed each glass's atoms and volume at 0 K. The melts were cooled under a load, which was chosen to bring six trial glasses near their measured densities. So fast a quench leaves more disorder than a real glass has, and the composition may really crystallise or unmix.", "cell": "Number 1 of 6. One cell's values scatter about the glass's.", "atoms_in_the_cell": {"Sb": 36, "Se": 33, "Te": 31}, "structure": {"method": "A learned potential's quench, last relaxed in r²SCAN+rVV10 by our DFT code.", "cubic_cell_side_angstrom": 14.937, "positions_angstrom": {"Sb": [[10.34, 13.46, 10.06], [0.32, 14.7, 9.01], [14.36, 1.98, 4.97], [0.93, 10.9, 8.64], [0.31, 8.32, 5.02], [11.71, 5.14, 12.35], [3.81, 7.65, 13.81], [8.57, 2.02, 13.76], [8.61, 11.86, 3.55], [9.33, 8.6, 10.26], [7.27, 11.28, 7.97], [5.75, 10.25, 1.48], [11.66, 0.36, 2.73], [11.98, 11.84, 8.33], [2.93, 2.32, 2.38], [13.09, 10.63, 12.12], [13.18, 1.39, 11.86], [4.43, 14.49, 0.31], [13.64, 6.36, 0.73], [14.43, 12.18, 4.14], [4.51, 11.41, 12.63], [11.61, 8.45, 3.66], [11.1, 12.28, 0.32], [6.81, 14.91, 11.22], [8.47, 4.61, 10.51], [6.79, 0.38, 3.14], [7.14, 8.65, 5.33], [2.96, 2.28, 6.91], [6.05, 5.14, 3.36], [10.22, 4.9, 1.47], [11.25, 5.63, 6.58], [9.14, 2.51, 5.19], [14.7, 5.42, 5.28], [5.9, 4.45, 7.5], [3.49, 7.47, 7.92], [8.15, 8.1, 13.91]], "Se": [[12.34, 9.69, 9.8], [6.74, 8.63, 7.97], [11.18, 7.36, 0.89], [0.7, 2.2, 8.18], [13.97, 8.81, 2.64], [5.11, 7.12, 4.83], [13.3, 2.34, 2.62], [4.5, 14.02, 12.18], [10.46, 6.13, 9.69], [10.17, 2.83, 11.5], [7.79, 13.43, 1.65], [1.56, 0.78, 4.05], [11.42, 3.04, 6.26], [5.68, 3.22, 5.17], [2.39, 1.17, 0.11], [1.0, 4.17, 2.14], [9.56, 1.98, 2.64], [8.25, 9.65, 2.23], [4.53, 2.75, 8.93], [3.78, 6.52, 10.18], [11.38, 14.89, 0.19], [6.48, 2.4, 12.22], [11.18, 11.86, 2.93], [12.14, 5.86, 4.04], [4.29, 14.4, 2.97], [11.93, 13.03, 12.06], [10.39, 8.71, 12.63], [5.64, 7.7, 0.82], [0.96, 8.35, 8.05], [13.64, 5.51, 7.61], [5.69, 10.85, 4.92], [8.24, 3.53, 8.12], [8.58, 14.39, 12.98]], "Te": [[9.87, 10.83, 6.78], [5.32, 14.47, 6.26], [12.56, 0.67, 9.16], [8.22, 5.12, 14.42], [12.5, 3.71, 14.71], [2.53, 5.09, 6.23], [3.78, 11.26, 8.78], [1.75, 8.1, 0.79], [9.68, 14.62, 5.82], [6.28, 2.08, 1.0], [8.67, 5.73, 4.07], [3.01, 11.81, 0.03], [3.25, 9.83, 4.72], [1.57, 4.27, 12.6], [4.01, 14.01, 8.64], [1.36, 6.85, 11.62], [6.98, 11.08, 14.03], [2.44, 6.25, 2.67], [6.86, 7.67, 11.45], [13.51, 14.28, 5.83], [0.95, 10.8, 11.48], [12.85, 9.1, 6.23], [7.74, 14.65, 7.73], [13.74, 7.4, 13.04], [0.82, 0.25, 11.76], [14.93, 13.75, 1.86], [4.07, 4.9, 13.97], [13.85, 3.96, 10.87], [8.12, 11.55, 10.64], [13.9, 11.75, 0.2], [1.96, 12.18, 5.53]]}}, "density": {"method": "The volume that VASP's r²SCAN+rVV10 gave after the learned potential's quench.", "known_error": "It was about 4% under the measured density in 32 chalcogenide glasses and films.", "g_per_cm3": 5.45}, "thermal_conductivity": {"method": "Calculated by the harmonic theory of Allen and Feldman, in r²SCAN+rVV10 without spin, by our plane-wave PAW DFT code. That relaxed the cell's atoms again at its volume, to 0.003 eV/Å, and found its force constants by perturbation theory, at 300 eV and Γ. They were interpolated to 4×4×4 wavevectors, with the long-ranged forces of the Born charges. A mode's diffusivity sums its couplings to the others by the heat flux, and we gave that sum's delta function a Gaussian's standard deviation of 0.29 meV, which is four spacings of the lower half of the modes. The modes have Bose–Einstein statistics, and the structure is frozen at every temperature. Anharmonicity, the long free paths of sound waves, any electrons' heat and a film's interfaces are left out.", "known_error": "It usually reads low, and it failed its check on changes. For about 35 chalcogenide glasses and films at room temperature, it gave a median of about 0.75 of the measured value, and 0.6 to 1.15 for eight in ten. Most bulk selenides read about 0.7, as did Ge₂Sb₂Te₅, the best-measured film, while one laboratory's films and two Te-rich glasses mostly read high. It followed the changes among bulk Ge–Ga–Se glasses, but among like tellurides it did worse than assuming none. Other temperatures are unchecked, and many such glasses soften or crystallise below 600 K.", "at_300_k_w_per_m_k": 0.154, "along_x_y_and_z_at_300_k_w_per_m_k": [0.166, 0.15, 0.147], "by_temperature_w_per_m_k": {"100 K": 0.142, "150 K": 0.149, "200 K": 0.152, "250 K": 0.153, "300 K": 0.154, "400 K": 0.155, "500 K": 0.155, "600 K": 0.156}}, "notes_on_the_results": {"remarks": ["2 of the 6 melts showed Bragg peaks at first, and ended amorphous only when cooled again, faster."]}, "run_times": ["r²SCAN+rVV10 relaxation, perturbation theory with a field and Allen–Feldman sums in our DFT code (100 atoms): 3,149 s on 16 vCPUs (AMD EPYC)."]}